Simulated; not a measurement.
{"material": "amorphous SiO₂/largely crystalline HfO₂ with an oxide layer of 75% Nb and 25% Ta", "family": "dipole layers between amorphous silica and largely crystalline hafnia", "design": {"dopant": "Ta", "codopant": "Nb", "share": 75}, "added_cations_1e14_per_cm2": {"Nb": 5.44, "Ta": 1.81}, "method": "Learned potentials made this structure. NEP89 quenched the two films, and PET-MAD relaxed them, and then, with every mass set to 25 u, melted the middle of the stack at 5000 K, held it at 3200 K for 4.5 ps, cooled it to 1400 K in 9 ps and then to 100 K, and relaxed it. r²SCAN at 500 eV (PAW, Γ point, dipole correction) then relaxed it for up to 12 steps, towards 0.12 eV/Å. Atoms tagged 0 stayed where the potentials put them, and those tagged 2 moved as one body. The undoped stacks' and crystalline oxides' values were calculated beforehand in the DFT code, with the same PAW files. A threshold shift is the vacuum step of a blank, which is the same stack with a layer of HfO₂, less this stack's.", "check_against_measurements": "This method missed its check: for six elements, differences between mean shifts were 0.32 V off, where 0.25 was allowed and predicting no change gives 0.44. That supports a large change's direction, and not its size. The other quantities are unchecked. No measured shift was compared for Nb.", "limits": "There is no silicon channel, gate metal or fixed charge, and the layer was put at the interface by hand. The potentials have no explicit long-range electrostatics. PET-MAD's energies favour large dipoles more than r²SCAN's do, so it probably exaggerates differences between layers. The slab's free faces can set its gap. The melt's height is fixed by an assumed volume for each oxide, which the added thickness mostly repeats.", "note": "This is one small glass. Its step scatters from glass to glass by 0.6 to 1.2 V, depending on the layer, so only the mean of many is a prediction. A state's shares are as the DFT code divides it among the atoms, and another division would give other shares.", "zero_of_the_shifts": "The blank only adds HfO₂ to HfO₂, which should shift nothing, yet its vacuum step lies 0.26 ± 0.05 V from that of the stack with no layer, for an unknown cause. So the zero of these shifts is unsure by about that much, and those from the blank were mostly more negative than the measured ones.", "threshold_shift_of_all_cells_V": {"mean": -0.292, "standard_error": 0.065, "cells": 128, "mean_from_the_stack_with_no_layer": -0.027}, "r2SCAN": {"vacuum_step_hafnia_less_silica_eV": -2.175, "slab_gap_eV": 2.691, "highest_filled_state_shares": {"Si": 0.03, "O": 0.95, "Hf": 0.0, "Ta": 0.0, "Nb": 0.01}, "lowest_empty_state_shares": {"Si": 0.0, "O": 0.3, "Hf": 0.02, "Ta": 0.02, "Nb": 0.66}, "threshold_shift_V": 0.666, "largest_force_left_eV_per_angstrom": 0.085, "dopants": {"Nb": {"effective_coordination_number": 4.7, "oxygen_bond_angstrom": 1.919, "share_of_its_oxygens_on_Si": 0.38, "share_of_its_oxygens_on_Hf": 0.29}, "Ta": {"effective_coordination_number": 4.78, "oxygen_bond_angstrom": 1.916, "share_of_its_oxygens_on_Si": 0.22, "share_of_its_oxygens_on_Hf": 0.33}}, "Si_O_Si_bridges": 42, "oxygens_on_one_Si": 12, "O_O_bonds": 0}, "structure_from_the_learned_potentials": {"cell_angstrom": [10.5, 10.5, 30.0], "elements": "Si O O O O O O Si O Si O O Si O Si Si O O O O O O O Si O Si Si Si O Si O O Si O Si O O O Si Si O O O O O O Si Si O O O O O O Si Si O O O O O Si Si O O O O Si O Si O Si O Hf Hf O Hf Hf Hf O O Hf Hf O O Hf Hf O Hf O O O O O O O Hf O Hf Hf O O O Hf O O O O O O Hf O O Hf O O O Hf O O O Hf O O O Hf O Hf O O O O O O O Hf Hf O Hf Hf O O O O O O Ta O O Nb O O O O O O O O Ta Nb O O Nb O O Nb O O O Nb O Nb", "tags": "0001010101010001011001101010100111000001011010011110001100101100101111101222212122212212112121222111122122112211111112222221122111212121122121111111111111111111111111111111", "positions_angstrom": [[4.192, 7.309, 6.384], [10.113, 2.678, 7.06], [5.676, 0.878, 5.262], [4.195, 4.702, 12.294], [7.445, 2.252, 6.767], [6.348, 3.825, 14.879], [2.158, 2.069, 6.538], [5.552, 9.863, 11.129], [2.629, 6.923, 6.156], [0.155, 0.731, 11.668], [1.363, 6.406, 8.484], [4.749, 6.001, 9.971], [7.486, 5.762, 8.718], [6.693, 7.176, 8.605], [5.198, 10.013, 6.081], [8.159, 0.34, 9.876], [8.448, 8.192, 6.517], [7.63, 5.282, 10.239], [10.19, 5.268, 10.636], [10.499, 6.681, 6.116], [5.989, 3.708, 5.394], [3.377, 2.703, 10.849], [0.716, 7.61, 10.779], [3.377, 1.341, 7.334], [7.745, 8.225, 14.385], [1.363, 6.176, 6.856], [7.934, 9.271, 15.611], [5.959, 2.256, 6.144], [3.995, 10.289, 11.501], [1.162, 3.162, 7.22], [6.44, 9.789, 7.102], [8.334, 3.762, 12.162], [0.978, 6.175, 10.084], [9.121, 10.349, 15.217], [8.837, 1.728, 7.364], [5.156, 6.067, 6.024], [8.263, 9.516, 8.92], [6.666, 4.734, 7.764], [5.213, 7.354, 9.222], [8.749, 5.172, 11.399], [4.788, 8.552, 5.477], [10.39, 1.191, 13.227], [5.522, 2.562, 12.579], [4.737, 2.256, 7.244], [6.659, 0.41, 10.525], [1.644, 3.34, 8.775], [6.424, 5.077, 6.17], [9.072, 1.1, 14.181], [8.68, 2.554, 14.784], [1.375, 0.594, 16.114], [2.282, 5.531, 10.783], [8.926, 6.031, 8.034], [8.643, 1.626, 8.972], [3.774, 10.405, 6.75], [3.779, 5.89, 11.285], [8.926, 7.314, 13.742], [4.245, 7.67, 7.981], [7.83, 5.786, 5.669], [5.376, 8.718, 10.02], [1.404, 4.589, 6.533], [6.642, 10.188, 15.92], [0.835, 8.429, 12.177], [8.938, 6.659, 6.524], [8.978, 0.225, 6.752], [0.92, 1.815, 10.755], [2.813, 1.052, 8.831], [4.004, 7.308, 11.97], [2.206, 2.208, 9.843], [9.223, 0.298, 11.074], [3.98, 3.093, 12.311], [9.958, 8.315, 13.026], [8.029, 9.513, 7.31], [3.031, 2.602, 13.539], [9.554, 1.566, 24.312], [4.307, 9.399, 23.211], [0.808, 7.96, 24.735], [6.055, 1.564, 24.312], [0.633, 2.999, 19.66], [9.554, 6.815, 24.311], [4.479, 8.141, 14.669], [2.556, 8.283, 22.918], [7.804, 9.402, 23.214], [2.556, 6.812, 24.308], [4.359, 4.401, 21.047], [0.802, 5.52, 24.677], [0.806, 4.149, 23.209], [9.687, 5.945, 20.57], [7.8, 5.522, 24.684], [2.476, 0.432, 20.569], [0.83, 9.691, 21.134], [7.806, 2.714, 24.738], [4.398, 3.897, 17.401], [6.056, 3.035, 22.923], [4.279, 9.621, 20.913], [7.807, 7.964, 24.738], [4.305, 7.96, 24.737], [7.804, 4.152, 23.212], [3.998, 1.766, 20.94], [0.956, 10.088, 17.78], [5.84, 0.477, 20.546], [7.819, 9.906, 20.94], [2.556, 3.032, 22.917], [4.303, 2.711, 24.736], [4.073, 8.252, 19.198], [7.801, 0.273, 24.687], [9.544, 0.313, 22.727], [2.417, 9.445, 18.99], [3.393, 6.686, 18.082], [0.808, 2.711, 24.736], [2.551, 0.308, 22.726], [2.528, 5.635, 20.62], [7.824, 4.544, 20.989], [4.155, 6.874, 20.718], [4.591, 3.128, 19.483], [6.63, 10.197, 18.733], [2.116, 3.214, 16.084], [9.731, 4.428, 19.221], [0.806, 9.399, 23.21], [9.554, 8.287, 22.923], [6.051, 0.312, 22.726], [0.802, 0.27, 24.679], [4.305, 4.15, 23.209], [2.552, 5.558, 22.725], [6.44, 2.317, 20.147], [1.477, 1.295, 18.834], [6.056, 6.812, 24.311], [6.05, 5.561, 22.725], [6.145, 6.026, 20.619], [0.825, 1.725, 21.164], [0.984, 6.812, 20.39], [4.306, 0.269, 24.682], [9.272, 6.943, 18.67], [6.056, 8.285, 22.923], [4.49, 1.009, 18.758], [9.543, 5.562, 22.726], [7.886, 3.495, 19.191], [9.744, 0.349, 20.67], [9.555, 3.036, 22.923], [2.556, 1.563, 24.309], [7.937, 8.533, 19.134], [4.305, 5.518, 24.681], [6.544, 2.316, 17.464], [7.932, 4.46, 17.305], [0.848, 4.392, 21.155], [7.698, 1.031, 13.229], [9.715, 9.801, 18.889], [2.729, 1.421, 15.065], [6.073, 4.677, 19.078], [9.244, 1.988, 19.546], [7.226, 2.858, 13.395], [4.297, 1.308, 16.058], [7.974, 7.129, 20.763], [6.082, 7.628, 19.24], [3.087, 10.421, 14.071], [8.318, 8.419, 16.949], [5.887, 6.218, 16.43], [1.088, 9.946, 11.694], [0.705, 8.256, 16.853], [5.668, 0.651, 17.253], [3.845, 8.962, 12.96], [5.814, 9.2, 12.592], [3.17, 5.858, 15.658], [6.234, 4.334, 16.665], [2.454, 4.078, 19.1], [0.775, 5.483, 17.183], [4.37, 7.301, 16.268], [9.548, 6.569, 15.073], [8.499, 6.252, 12.595], [4.59, 8.927, 17.297], [10.046, 6.872, 16.903], [2.046, 8.124, 13.16], [2.568, 4.699, 16.989]]}, "structure_after_r2SCAN": {"cell_angstrom": [10.5, 10.5, 30.0], "elements": "Si O O O O O O Si O Si O O Si O Si Si O O O O O O O Si O Si Si Si O Si O O Si O Si O O O Si Si O O O O O O Si Si O O O O O O Si Si O O O O O Si Si O O O O Si O Si O Si O Hf Hf O Hf Hf Hf O O Hf Hf O O Hf Hf O Hf O O O O O O O Hf O Hf Hf O O O Hf O O O O O O Hf O O Hf O O O Hf O O O Hf O O O Hf O Hf O O O O O O O Hf Hf O Hf Hf O O O O O O Ta O O Nb O O O O O O O O Ta Nb O O Nb O O Nb O O O Nb O Nb", "tags": "0001010101010001011001101010100111000001011010011110001100101100101111101222212122212212112121222111122122112211111112222221122111212121122121111111111111111111111111111111", "positions_angstrom": [[4.192, 7.309, 6.384], [10.113, 2.678, 7.06], [5.676, 0.878, 5.262], [4.288, 4.686, 12.27], [7.445, 2.252, 6.767], [6.52, 3.907, 14.74], [2.158, 2.069, 6.538], [5.629, 9.867, 11.094], [2.629, 6.923, 6.156], [0.248, 0.752, 11.612], [1.363, 6.406, 8.484], [4.767, 5.994, 9.956], [7.486, 5.762, 8.718], [6.693, 7.176, 8.605], [5.198, 10.013, 6.081], [8.211, 0.337, 9.87], [8.448, 8.192, 6.517], [7.669, 5.302, 10.242], [10.26, 5.27, 10.591], [10.499, 6.681, 6.116], [5.989, 3.708, 5.394], [3.488, 2.728, 10.75], [0.789, 7.631, 10.735], [3.377, 1.341, 7.334], [7.876, 8.263, 14.303], [1.363, 6.176, 6.856], [8.112, 9.331, 15.498], [5.959, 2.256, 6.144], [4.088, 10.309, 11.511], [1.162, 3.162, 7.22], [6.44, 9.789, 7.102], [8.479, 3.761, 12.097], [1.041, 6.183, 10.075], [9.323, 10.372, 15.118], [8.837, 1.728, 7.364], [5.156, 6.067, 6.024], [8.263, 9.516, 8.92], [6.666, 4.734, 7.764], [5.213, 7.354, 9.222], [8.831, 5.189, 11.352], [4.788, 8.552, 5.477], [10.541, 1.226, 13.167], [5.658, 2.56, 12.459], [4.737, 2.256, 7.244], [6.718, 0.428, 10.513], [1.644, 3.34, 8.775], [6.424, 5.077, 6.17], [9.221, 1.13, 14.105], [8.798, 2.568, 14.717], [1.498, 0.737, 16.007], [2.334, 5.564, 10.817], [8.926, 6.031, 8.034], [8.643, 1.626, 8.972], [3.774, 10.405, 6.75], [3.846, 5.888, 11.297], [9.064, 7.367, 13.655], [4.245, 7.67, 7.981], [7.83, 5.786, 5.669], [5.368, 8.733, 9.994], [1.404, 4.589, 6.533], [6.849, 10.29, 15.788], [0.94, 8.483, 12.098], [8.938, 6.659, 6.524], [8.978, 0.225, 6.752], [0.993, 1.884, 10.762], [2.813, 1.052, 8.831], [4.139, 7.272, 12.023], [2.257, 2.233, 9.819], [9.319, 0.295, 11.031], [4.115, 3.08, 12.202], [10.059, 8.394, 12.935], [8.029, 9.513, 7.31], [3.157, 2.565, 13.406], [9.862, 1.788, 24.133], [4.615, 9.621, 23.032], [1.116, 8.182, 24.556], [6.363, 1.786, 24.133], [0.919, 3.182, 19.504], [9.862, 7.037, 24.132], [4.713, 8.215, 14.611], [2.864, 8.505, 22.739], [8.112, 9.624, 23.035], [2.864, 7.034, 24.129], [4.676, 4.606, 20.854], [1.11, 5.742, 24.498], [1.114, 4.371, 23.03], [9.998, 6.136, 20.405], [8.108, 5.744, 24.505], [2.791, 0.635, 20.391], [1.144, 9.905, 20.953], [8.114, 2.936, 24.559], [4.674, 4.039, 17.257], [6.364, 3.257, 22.744], [4.582, 9.817, 20.76], [8.115, 8.186, 24.559], [4.613, 8.183, 24.558], [8.112, 4.374, 23.033], [4.318, 1.967, 20.808], [1.202, 10.203, 17.663], [6.141, 0.674, 20.402], [8.124, 10.102, 20.784], [2.864, 3.254, 22.738], [4.611, 2.933, 24.557], [4.37, 8.441, 19.08], [8.109, 0.495, 24.508], [9.852, 0.535, 22.548], [2.712, 9.612, 18.835], [3.676, 6.826, 18.01], [1.116, 2.933, 24.557], [2.859, 0.53, 22.547], [2.831, 5.837, 20.423], [8.116, 4.729, 20.825], [4.45, 7.077, 20.601], [4.904, 3.298, 19.319], [6.874, 10.342, 18.6], [2.372, 3.316, 15.958], [10.02, 4.611, 19.07], [1.114, 9.621, 23.031], [9.862, 8.509, 22.744], [6.359, 0.534, 22.547], [1.11, 0.492, 24.5], [4.613, 4.372, 23.03], [2.86, 5.78, 22.546], [6.745, 2.496, 19.972], [1.704, 1.43, 18.697], [6.364, 7.034, 24.132], [6.358, 5.783, 22.546], [6.43, 6.193, 20.445], [1.134, 1.941, 21.017], [1.291, 7.017, 20.225], [4.614, 0.492, 24.503], [9.56, 7.099, 18.536], [6.364, 8.507, 22.744], [4.738, 1.169, 18.646], [9.851, 5.784, 22.546], [8.195, 3.672, 19.036], [10.046, 0.541, 20.494], [9.863, 3.258, 22.744], [2.864, 1.785, 24.13], [8.204, 8.687, 18.989], [4.613, 5.741, 24.502], [6.758, 2.436, 17.302], [8.231, 4.537, 17.12], [1.152, 4.603, 20.977], [7.856, 1.04, 13.147], [9.979, 9.95, 18.744], [2.902, 1.471, 14.969], [6.386, 4.848, 18.884], [9.538, 2.167, 19.387], [7.352, 2.857, 13.302], [4.486, 1.39, 15.949], [8.262, 7.308, 20.614], [6.363, 7.772, 19.081], [3.242, 10.406, 14.087], [8.535, 8.505, 16.838], [6.202, 6.343, 16.303], [1.206, 9.985, 11.588], [0.973, 8.383, 16.71], [5.887, 0.767, 17.116], [3.959, 8.97, 12.932], [5.935, 9.194, 12.531], [3.445, 5.978, 15.559], [6.507, 4.454, 16.521], [2.743, 4.223, 18.94], [1.05, 5.614, 17.052], [4.656, 7.394, 16.202], [9.752, 6.666, 14.977], [8.624, 6.268, 12.555], [4.86, 9.064, 17.173], [10.317, 7.002, 16.77], [2.142, 8.168, 13.09], [2.823, 4.8, 16.852]]}, "run_times": ["melt and quench of 2 cells with the learned potential PET-MAD, 64 runs (172 atoms): 2,526 to 6,703 s each on 4 vCPUs (AMD EPYC, Intel Xeon).", "r²SCAN relaxation, 128 runs (172 atoms): 105 to 1,336 s each on 16 vCPUs (AMD EPYC, Intel Xeon).", "HSE06 single point, 4 runs (172 atoms): 536 to 884 s each on 16 vCPUs (AMD EPYC)."]}